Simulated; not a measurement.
{"formula": "SrRhSi2", "space_group": "P2_1/m", "property": "optical response and colour of a metal", "method": {"name": "r²SCAN", "program": "dft", "known_error": "In our tests on 21 metals, its reflectance near 633 nm missed the measured one by 4 percentage points in the median, but by 19 to 28 in copper, TiN and AuAl₂, and in an earlier test by 38 in VN."}, "notes": ["The spectrum is that of independent particles, without local fields or spin–orbit coupling. The free electrons' damping isn't calculated, but taken as 0.1 eV. The transitions between bands are smeared by 0.1 eV, and their lifetimes, which would smooth peaks and dips, are left out.", "A reflectance is a flat surface's at normal incidence, and the colour is that of its mirror reflection in daylight. They and ε are means over polarisations. The film is free-standing and has that mean ε, and the sunlight is AM1.5G. The sphere is far smaller than the wavelength, and a value for a range is a mean over photon energy.", "The lowest plasmon is taken as the first energy at which ε₁ rises through zero with an ε₂ under 2, or under 5 if that zero is sharp. The strongest peak of energy loss can lie far higher. Over 8 eV ε₁ often grazes zero, so the plasmon can be many eV wide, and another zero could have counted. Its energy hasn't been tested against measurement."], "structure": {"cell": {"a": 4.625, "b": 4.05, "c": 8.422, "beta": 101.87}, "sites": [["Sr", "2e", 0.0812, 0.25, 0.1971], ["Rh", "2e", 0.3773, 0.25, 0.6095], ["Si", "2e", 0.4719, 0.25, 0.912], ["Si", "2e", 0.8317, 0.25, 0.5124]], "relaxed_in": "r²SCAN", "starting_structure": "a calculated one from the Alexandria database"}, "values": {"unscreened_plasma_energy_of_free_electrons_eV": 3.11, "least_unscreened_plasma_energy_over_polarisations_eV": 1.92, "polarisation_of_plasmon_and_onset": "in the direction in which the crystal conducts best", "lowest_plasmon_eV": 15.48, "interband_onset_eV": null, "reflectance_percent": {"450 nm": 41, "550 nm": 44, "633 nm": 48, "650 nm": 47}, "permittivity_at_633_nm": {"ε1": 3.7, "ε2": 17}, "interband_ε2": {"0.5 eV": 19, "0.75 eV": 20, "1 eV": 19, "1.25 eV": 21, "1.5 eV": 19, "2 eV": 16, "3 eV": 11, "5 eV": 7.1}, "colour_CIELAB": {"L*": 73, "a*": 2, "b*": 4, "C*": 4}, "sunlight_absorbed_by_an_opaque_piece_percent": 52, "daylight_through_a_10_nm_film_percent": 32, "width_of_hyperbolic_range_eV": 0.0, "absorption_of_a_small_sphere_in_water_um2_per_um3": {"400 to 700 nm": 16, "700 to 1350 nm": 6.0}, "mean_interband_ε2_from_800_to_2500_nm": 20}, "ground_state": {"method": "r²SCAN", "program": "dft", "energy_above_hull_meV_per_atom": 18, "magnetic_order": "none"}, "notes_on_the_results": {"notes": ["The free electrons' plasma energy is 3.11 eV (3.9 along b, 3.2 at 5° from a and 1.9 nearly perpendicular to the ab plane). The plasmon is given for light polarised in the direction in which the crystal conducts best. That polarisation's ε₁ first rises through zero at 0.84 eV, but with an ε₂ of 16 that is too damped to count as a plasmon. The lowest zero that is sharp, or has little loss, is the plasmon at 15.48 eV.", "For light polarised in the direction in which the crystal conducts best, the ε₂ of the transitions between bands is already over 1 at 0.3 eV, the lowest energy that is looked at, so no onset is given. A clear window, in which it stays under 1 just above the plasmon, is looked for only where the plasmon lies under 5 eV.", "At 633 nm, by axis, ε is −1.8 + 17i at 24° from c, 5.0 + 15i at 12° from a and 7.9 + 18i along b. Depending on the polarisation, the reflectance runs from 43 to 53%, a contrast of 10 points.", "The absorption of a small sphere of it in water has no strong, clear peak between 0.5 and 5 eV, but rises to 64 μm² per μm³ by 5 eV. The sphere's plasmon needs ε₁ near −3.5 and a small ε₂.", "From 3.77 eV to 6.09 eV, ε₁ is negative for one polarisation and positive for another, and that is the widest of several such stretches. But to count as hyperbolic it has to be larger in size than ε₂ in both, and no such range is 0.05 eV wide. Within that stretch it comes nearest at 4.64 eV, where ε is −2.1 + 7.6i along b and 1.9 + 8.1i along a."]}, "run_times": {"this_property": ["r²SCAN single point with independent-particle optics (8 atoms, 420 k-points, 65 empty bands, k·p interpolation between the k-points): 42 min on 4 vCPUs (AMD EPYC)."]}}